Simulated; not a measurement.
{"formula": "RbSc3F10", "space_group": "Pmma", "property": "surface energy and band edges", "of": {"face": "(0 1 1)", "terminations": ["Rb2F2, with 2 F at 0.53 Å beneath it as cut", "2 F, with F at 0.56 Å beneath it as cut"]}, "method": {"name": "r²SCAN on a slab", "program": "dft"}, "notes": ["The cut breaks 17.6 Rb–F (2.87 to 3.51 Å) and 7.5 Sc–F (2.05 to 2.11 Å) bonds per nm², for the two new faces together.", "The slab's two sides differ, so its energy and stress are their means, and any pair of numbers is in the order of the terminations.", "The slab is bare and stoichiometric. A learned potential (PET-OMat) chose its cut and starting positions, from which r²SCAN relaxed it, with its middle held.", "The remaining notes are on the crystal's structure and ground state.", "The gap of a halide in r²SCAN is typically 25 to 35% too narrow, by our tests."], "caution": "Some of these results are doubtful; see the notes after them.", "structure": {"cell": {"a": 7.921, "b": 7.587, "c": 6.605}, "sites": [["Rb", "2e", 0.25, 0, 0.0145], ["Sc", "2b", 0, 0.5, 0], ["Sc", "4h", 0, 0.2299, 0.5], ["F", "2d", 0, 0.5, 0.5], ["F", "2f", 0.25, 0.5, 0.0745], ["F", "4i", 0.0215, 0, 0.677], ["F", "4k", 0.25, 0.2193, 0.4381], ["F", "8l", 0.0467, 0.3044, 0.8024]], "relaxed_in": "r²SCAN", "starting_structure": "a calculated one from the Materials Cloud three-dimensional crystals database, as copied in the data set Massive Atomic Diversity", "slab": {"atoms": 140, "thickness_A": 24.9, "surface_cell": {"a": 7.92, "b": 10.06, "gamma": 90.0}}}, "values": {"mean_surface_energy_J_per_m2": null, "ionisation_energy_eV": null, "electron_affinity_eV": null}, "ground_state": {"method": "r²SCAN", "program": "dft", "energy_above_hull_meV_per_atom": 2, "magnetic_order": "none"}, "notes_on_the_results": {"notes": ["More than 3.5 Å below the face, neighbouring atoms move 0.5 Å against each other as the slab relaxes, so it may no longer be a piece of this crystal. So its figures are unreliable, and none is given as a value."], "on_the_method": {"known_error": "None applies, since it gives no value."}}, "run_times": {"this_property": ["The learned potential PET-OMat, first guess at the structure, which DFT may not use (28 atoms): 15 s on 4 vCPUs (AMD EPYC).", "The learned potential PET-OMat, screening and relaxations of candidate slabs, 3 runs (at most 128 atoms): from 2.9 min (1 face) to 12 min (12 faces) on 16 vCPUs (AMD EPYC), summing to 18 min.", "r²SCAN relaxation in a fixed cell, 6 runs (cell with vacuum): from 25 s (56 atoms, 9 k-points, 8 steps) to 4.0 min (140 atoms, 6 k-points, 10 steps) on 16 vCPUs, summing to 10 min.", "r²SCAN single point, 7 runs (cell with vacuum): from 16 s (56 atoms, 12 k-points) to 2.3 min (140 atoms, 6 k-points) on 16 vCPUs (Intel Xeon), summing to 7.6 min.", "r²SCAN single point, 4 runs: from 32 s (28 atoms, 30 k-points) to 51 s (28 atoms, 48 k-points) on 4 vCPUs (Intel Xeon), summing to 2.6 min.", "r²SCAN single point with band energies, 2 runs (cell with vacuum): 43 s (84 atoms, 9 k-points, bands at 16 k-points) and 4.3 min (140 atoms, 6 k-points, bands at 14 k-points) on 16 vCPUs.", "r²SCAN single point with band energies, 2 runs (28 atoms, bands at 1 k-point): 17 s (16 k-points) and 28 s (3×3×3 k-mesh) on 4 vCPUs (Intel Xeon).", "HSE06 single point with band energies (28 atoms, 3×3×3 k-mesh, bands at 2 k-points): 30 s on 16 vCPUs (Intel Xeon).", "HSE06 single point (56 atoms, 4 k-points, cell with vacuum): 1.8 min on 16 vCPUs (Intel Xeon).", "Together these used 12 vCPU-hours.", "These runs were for 4 cuts of its faces together."]}}